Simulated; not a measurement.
{"formula": "Li2CaRuF8", "space_group": "Cmmm", "property": "orbital make-up of the electronic states", "method": {"name": "r²SCAN, with Löwdin's projections of the states", "program": "our DFT code", "known_error": "In our tests on 61 crystals, our DFT code and VASP agreed within 0.05 eV on a centre and 1 point on a share nine times in ten, but another choice of orbitals often changes a share by 10 to 60% of itself, and typically moves a centre by 0.1 eV, or by 0.3 for an early metal's d and 0.7 for a metal's p."}, "notes": ["Our DFT code projects the states on free atoms' orbitals, made orthogonal by Löwdin's method, and our own script averages over energy, so counts and shares are approximate.", "A shell's centre is the mean energy of the middle 80% of its filled states, over all its element's atoms, and its marks are the means around their 10% and 90% points. Its count includes its share of the bonds, so a formally empty shell has one too.", "What a shell has below the lowest energy that is counted, as in the 2s bands of N, O and F, is left out, so its count can be short.", "Energies are from the valence-band top, and states are counted down to −12 eV. A shell may have gaps between its marks, so its centre is a mean and needn't be a level. Weight in a distant band can pull a mark far out, and the centre too.", "The shares of the highest filled and the lowest empty state are means over any states that are degenerate with them. Those within 0.3 eV can differ, since a flatter band nearby can outweigh that state.", "The rest of the states lies in shells that aren't named, such as most elements' outer s, or in no orbital, as between the atoms. Most metals' empty p shells aren't projected on, so their neighbours' counts and shares take in part of that weight.", "The empty d shell of Ca is projected on for the shares, and not for the counts.", "The d shell of Ca is wide enough to take in part of the neighbours' states, so its weight in the filled states can be too high.", "The remaining notes are on the crystal's structure and ground state.", "r²SCAN can choose the wrong magnetic order, or give one to a crystal that really has none."], "caution": "The crystal's structure or ground state is in some doubt; see the notes after the results.", "values": {"filled_shells": {"Ru 4d": {"electrons_per_atom": 5.6, "centre_eV": -3.71, "lower_mark_eV": -6.9, "upper_mark_eV": -0.2}, "F 2p": {"electrons_per_atom": 5.7, "centre_eV": -4.07, "lower_mark_eV": -6.2, "upper_mark_eV": -2.3}}, "shares_within_0.3_eV_of_the_valence_band_top_percent": {"Ru 4d": 76, "F 2p": 22, "the rest": 2}, "shares_within_0.3_eV_of_the_conduction_band_bottom_percent": {"Ru 4d": 74, "F 2p": 24, "the rest": 2}, "shares_of_the_highest_filled_state_percent": {"Ru 4d": 76, "F 2p": 23, "the rest": 2}, "shares_of_the_lowest_empty_state_percent": {"Ru 4d": 74, "F 2p": 24, "the rest": 2}}, "structure": {"cell": {"a": 6.351, "b": 6.893, "c": 6.761}, "sites": [["Li", "4k", 0, 0, 0.2076], ["Ca", "2b", 0.5, 0, 0], ["Ru", "2c", 0.5, 0, 0.5], ["F", "4i", 0, 0.1844, 0], ["F", "4j", 0, 0.2293, 0.5], ["F", "8o", 0.2947, 0, 0.283]], "relaxed_in": "r²SCAN", "starting_structure": "a calculated one from the Alexandria database"}, "ground_state": {"method": "r²SCAN", "program": "our DFT code", "energy_above_hull_meV_per_atom": 68, "magnetic_order": "antiferromagnetic"}, "notes_on_the_results": {"notes": ["The remaining notes are on the crystal's structure and ground state.", "Without a U, the gap in r²SCAN of a compound with moments on an open d shell can be several times too narrow.", "The ground state leaves out spin–orbit coupling, which is strong on Ru, and can change or remove the moments, and with them the order and any gap."]}, "run_times": {"this_property": ["Our DFT code, r²SCAN single point with density of states, 2 runs (24 atoms, 5×5×5 k-mesh, 10×10×10 k-mesh for the density of states, spin-polarised): 30 to 89 s each on 16 vCPUs.", "Of these, the runs added for the analysis of the shells (methods run: r²SCAN) used 24 vCPU-minutes.", "Of these, the runs added for the analysis of the band edges (methods run: r²SCAN) used 8.0 vCPU-minutes.", "A calculation may also rest on runs that weren't added for it."]}}